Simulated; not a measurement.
{"step": "CH3CH2C* → CH3CHC* + H*", "face": "θ-CuAl₂(101)", "about": "Part of a network of reactions for the thermal atomic layer deposition of CuAl2 on itself. The slab was cut from the crystal at rev-vdW-DF2's lattice (a = 6.044, c = 4.870 Å), and is 6.3 Å thick, with its lowest 42% of atoms held and Al and Cu outermost. In rev-vdW-DF2 its surface energy is 20% above that of the lowest face that was tried, (001), at chemical potentials midway between those of the film's equilibria with its two neighbouring solids. In rev-vdW-DF2's tests of this slab with Cl, CO and an adatom, a finer k-mesh than the energies' moved an energy of adsorption by up to 0.03 eV (2.5%), a wider cell (where the site was the same) by 0.01 eV (1.1%), and more held layers by 0.11 eV (10.4%), where the percentages are of those energies' mean size. By rev-vdW-DF2's static energies this ending would take up more Al even at the film's Al-poor limit, so a lone fragment here binds to a face that would probably be partly covered. The film is taken to be this form of the crystal, though it may grow in another, or be amorphous.", "method": "Plane-wave PAW DFT in our DFT code. rev-vdW-DF2 made the structures and vibrations, from starts that learned potentials proposed, and r²SCAN+rVV10, optB88-vdW and RPBE are single points on those structures. optB88-vdW is close kin to rev-vdW-DF2, so their agreement shows little, and RPBE has no dispersion, so it binds large fragments too weakly. A star marks what is adsorbed. Each fragment is alone in its cell on a clean face, where a film that grows is crowded and rough. Energies are electronic, with no zero-point energy unless they say so. The slab is Al48Cu24, with its lowest 30 atoms held, in a cell of 1.41 nm² by 22.5 Å, with a dipole correction. Its k-mesh is 2×2 shifted for structures and 3×3 shifted for energies, which are extrapolated from a Gaussian smearing of 0.2 eV. Each energy had a search for lower electronic states. rev-vdW-DF2's also tested for a magnet, and the other methods have spin only where it found one. Wavenumbers are with the slab held still, so by the reduced mass the stretch of a bond to one of its atoms is too low, by up to about half where that atom is much the lighter. Reactants and products are each at their lowest found, and apart, from runs that aren't among those timed here. Atoms count as bonded within 1.22 times the sum of their covalent radii plus 0.1 Å, and hollows of different stacking aren't told apart.", "search": "The learned potential PET-MAD began 18 scans and 40 guesses with the bonds half made, and refined the lowest, which it also tried at 24 other places. Another learned potential climbed from 32 copies of the lowest tops. DFT tried 2 of the lowest paths, and a lower one may exist. Moves between sites and conformers are taken to be faster than the step. One calculator jumped between all these structures, which is the likely cause of any warning on its trajectory's energy.", "known_errors": ["Against 15 barriers of small molecules on Ru, Rh, Ir and NiAl, derived from measurements (three are those of functionals that match molecular beams, one of them RPBE), the mean absolute error was 0.41 eV (46% of the mean size) in rev-vdW-DF2, 0.50 (55%) in r²SCAN+rVV10, 0.35 (39%) in optB88-vdW and 0.16 (18%) in RPBE. On average rev-vdW-DF2 put the 7 from the gas 0.56 eV (77%) too low, the 5 splittings on the surface 0.29 eV (31%) too low and the 3 recombinations 0.28 eV (22%) too high. In rev-vdW-DF2, 29 differences between them of over 0.2 eV (0.87 on average) were 58% off, and 86% had the right sign. So rev-vdW-DF2 missed our pass mark (0.2 eV and 25%, with differences under 50% off and 85% right in sign). RPBE met it. Trends between faces are barely tested. No measured case had a halogen, a precursor or a large ligand, or was on Mo or a silicide.", "A random 162 steps were searched again on PET-MAD alone, about three times as hard and from another seed. In rev-vdW-DF2 its top was over 0.1 eV lower (about 14% of a typical barrier) in 24, and that much higher in 11. Only 10 of the lower ones were converged saddles that lead to the products, and those were at most 0.5 eV lower.", "As a test of the program alone, VASP made r²SCAN+rVV10 single points on the same structures for 1099 steps of smaller fragments without spin. Its barriers differed from our DFT code's by a mean 0.004 eV (0.6% of their mean size), and by at most 0.03."], "outcome": "The top is a saddle that was converged on DFT's forces, with a negative curvature along its mode. DFT relaxations from its two sides gave the structures before and after it. Those could stop at 0.05 eV/Å, so either may be a shelf and no true minimum.", "top_above_the_reactants_eV": {"rev-vdW-DF2": 0.98, "r²SCAN+rVV10": 0.87, "optB88-vdW": 1.04, "RPBE": 1.15, "range": "0.28 eV, 28% of their mean size (0.17 eV without RPBE)"}, "reaction_energy_eV": {"rev-vdW-DF2": 0.01, "r²SCAN+rVV10": -0.03, "optB88-vdW": -0.01, "RPBE": 0.09, "range": "0.12 eV, of values near zero (0.04 eV without RPBE)", "signs": "too near zero to tell"}, "rates": {"about": "By transition-state theory, at kT/h over the highest in free energy of the top and the two sides, with no tunnelling, diffusion or count of equivalent paths. Where two fragments meet, a constant is per site, and is to be multiplied by both coverages. The adsorbate's atoms vibrate harmonically on a rigid slab, with imaginary modes and those under 50 cm⁻¹ raised to that, which understates the entropy of what is loosely bound.", "°C": [200, 300, 400], "forward": {"rev-vdW-DF2_zero_point_change_to_the_top_eV": -0.16, "rev-vdW-DF2_prefactor_over_the_top_at_300_°C_per_s": "2.6e+12", "log10_rate_constant_per_s": {"rev-vdW-DF2": [3.6, 5.2, 6.3], "r²SCAN+rVV10": [4.8, 6.2, 7.2], "optB88-vdW": [3.0, 4.7, 5.9], "RPBE": [1.8, 3.7, 5.1], "range": [3.0, 2.5, 2.1], "range_without_RPBE": [1.8, 1.5, 1.3]}}, "backward": {"rev-vdW-DF2_zero_point_change_to_the_top_eV": -0.02, "rev-vdW-DF2_prefactor_over_the_top_at_300_°C_per_s": "3.2e+12", "log10_rate_constant_per_s": {"rev-vdW-DF2": [2.4, 4.2, 5.4], "r²SCAN+rVV10": [3.1, 4.7, 5.9], "optB88-vdW": [1.5, 3.5, 4.8], "RPBE": [1.4, 3.3, 4.7], "range": [1.7, 1.4, 1.2], "range_without_RPBE": [1.6, 1.2, 1.1]}}}, "in_rev-vdW-DF2": {"apart": {"CH3CH2C*": "C to 2 Al and 1 Cu", "CH3CHC*": "C to 2 Al and 1 Cu; C to 1 Cu", "H*": "H to 1 Al and 1 Cu"}, "along_the_path": {"before": {"eV_against_the_top_on_the_structures_mesh": -0.95, "parting_C2–H4_Å": 1.11, "bonded": "C to 2 Al and 1 Cu"}, "top": {"eV_against_the_top_on_the_structures_mesh": 0.0, "parting_C2–H4_Å": 1.52, "bonded": "C to 2 Al and 1 Cu; C to 1 Cu; H to 1 Cu"}, "after": {"eV_against_the_top_on_the_structures_mesh": -0.52, "parting_C2–H4_Å": 2.65, "bonded": "C to 2 Al and 1 Cu; H to 1 Al and 1 Cu"}}, "at_the_top": {"bonds_to_the_slab_Å": {"C1–Al(s)": [1.96, 1.99], "C1–Cu(s)": [2.01], "C2–Cu(s)": [2.24], "H4–Cu(s)": [1.69]}, "own_bonds_Å": {"C1–C2": 1.44, "C2–H3": 1.1, "C2–C5": 1.52, "C5–H6": 1.1, "C5–H7": 1.1, "C5–H8": 1.1}, "bader_charge_e": -1.74, "bader_charges_e": {"C1": -1.52, "C2": -0.04, "H3": 0.03, "H4": -0.26, "C5": 0.03, "H6": 0.01, "H7": -0.01, "H8": 0.02}, "work_function_eV": {"clean": 4.6, "with_it": 4.22}, "d_band_centre_of_the_bonded_atoms_when_clean_eV": -3.3, "largest_move_of_a_slab_atom_Å": 0.29, "wavenumbers_cm-1": "1032i 103 128 193 259 309 386 472 571 707 916 990 1055 1077 1203 1318 1348 1389 1418 1427 2924 2952 2991 3013", "structure_Å": "C1 0.00 0.00 0.83; C2 -0.34 0.99 1.82; H3 0.48 1.35 2.46; H4 -0.57 2.34 1.16; C5 -1.67 0.93 2.54; H6 -1.87 1.84 3.12; H7 -2.50 0.79 1.82; H8 -1.67 0.07 3.22; Al(s) -1.10 -1.02 -0.48; Cu(s) -0.01 1.68 -0.29; Al(s) 1.71 -0.51 0.02"}}, "run_times": ["a search for a fragment's poses with the learned potential PET-MAD (80 atoms): 720 s on 16 vCPUs (Intel Xeon).", "a search for a step's saddles with the learned potential PET-MAD (80 atoms): 1,278 s on 16 vCPUs (AMD EPYC).", "rev-vdW-DF2 search for a saddle and its ends in our DFT code, with the learned potential PET-MAD choosing the steps (80 atoms): 985 s on 16 vCPUs (Intel Xeon).", "rev-vdW-DF2 relaxation of a slab in our DFT code (72 atoms): 53 s on 16 vCPUs (Intel Xeon).", "rev-vdW-DF2 single point on a slab in our DFT code, with a search for lower electronic states, 3 runs (72 to 80 atoms): 18 to 321 s each on 16 vCPUs (AMD EPYC, Intel Xeon).", "r²SCAN+rVV10 single point on a slab in our DFT code, with a search for lower electronic states, 2 runs (72 to 80 atoms): 152 to 160 s each on 16 vCPUs (AMD EPYC, Intel Xeon).", "optB88-vdW single point on a slab in our DFT code, with a search for lower electronic states, 2 runs (72 to 80 atoms): 28 to 71 s each on 16 vCPUs (AMD EPYC, Intel Xeon).", "RPBE single point on a slab in our DFT code, with a search for lower electronic states, 2 runs (72 to 80 atoms): 21 to 53 s each on 16 vCPUs (AMD EPYC).", "searches for saddles and their ends with a learned potential, and not DFT (80 atoms): 10 s on one shared H100.", "rev-vdW-DF2 force constants of an adsorbate by finite differences in our DFT code, 2 runs (80 atoms): 353 to 454 s each on 16 vCPUs (Intel Xeon)."]}